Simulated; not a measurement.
{"formula": "Sr4OCl6", "space_group": "P6_3mc", "property": "electronic permittivity and Born charges", "method": {"name": "HSE06 perturbation theory, with the ions held, on the structure from r²SCAN+rVV10", "program": "dft", "known_error": "In our tests of HSE06 on 19 crystals without moments, the electronic permittivity was typically 2% from the measured one, and at worst 35% too low."}, "notes": ["The indices and the reflectance, at normal incidence, hold well below the gap and above the vibrations, and the polarisability is by Clausius and Mossotti's relation. A single permittivity is a mean over directions, and the single index and the reflectance follow from the mean electronic permittivity. The principal indices are listed lowest first, and the birefringence is their spread.", "Tensors have x along a and y in the plane of a and b, and a Born tensor is that of the atom at its site's listed position, with a row for each direction of the field. An element's sites are numbered in the structure's order.", "The structure's stability wasn't tested in HSE06.", "The remaining notes are on the crystal's structure and ground state.", "The gap of a halide in r²SCAN+rVV10 is typically 25 to 35% too narrow, by our tests."], "values": {"electronic_permittivity": 2.91, "refractive_index": 1.7, "principal_refractive_indices": [1.702, 1.702, 1.709], "birefringence": 0.007, "reflectance_below_the_gap": 0.068, "electronic_polarisability_Å3_per_formula_unit": 25.6, "electronic_permittivity_tensor": [[2.9, 0, 0], [0, 2.9, 0], [0, 0, 2.92]], "born_charges_e": [{"site": "Sr1", "mean": 2.45, "tensor": [[2.27, 0, 0], [0, 2.27, 0], [0, 0, 2.82]]}, {"site": "Sr2", "mean": 2.45, "tensor": [[2.47, 0.01, -0.12], [0.01, 2.49, 0.07], [-0.11, 0.06, 2.38]]}, {"site": "O", "mean": -2.37, "tensor": [[-2.35, 0, 0], [0, -2.35, 0], [0, 0, -2.4]]}, {"site": "Cl1", "mean": -1.22, "tensor": [[-1.14, -0.21, -0.1], [-0.21, -1.38, 0.06], [-0.1, 0.06, -1.15]]}, {"site": "Cl2", "mean": -1.25, "tensor": [[-1.24, 0.08, -0.04], [0.08, -1.15, 0.02], [-0.04, 0.02, -1.37]]}]}, "structure": {"cell": {"a": 9.436, "c": 7.162}, "sites": [["Sr", "2b", "1/3", "2/3", 0], ["Sr", "6c", 0.1964, 0.8036, 0.4313], ["O", "2b", "1/3", "2/3", 0.3271], ["Cl", "6c", 0.1401, 0.8599, 0.0387], ["Cl", "6c", 0.4672, 0.5328, 0.7196]], "relaxed_in": "r²SCAN+rVV10", "starting_structure": "a measured one from the Crystallography Open Database"}, "ground_state": {"method": "r²SCAN+rVV10", "program": "dft", "energy_above_hull_meV_per_atom": 0, "magnetic_order": "none"}, "run_times": {"this_property": ["HSE06 single point (22 atoms, 2×2×2 k-mesh): 20 s on 16 vCPUs (AMD EPYC).", "HSE06 DFPT permittivity and Born charges with their ground state (22 atoms, 2×2×2 k-mesh, further k-points of its own for the field's response): 43 s on 32 vCPUs (Intel Xeon).", "Together these used 28 vCPU-minutes."]}}